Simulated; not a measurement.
{"formula": "CrGe2Br6", "space_group": "C2/m", "property": "refractive index and optical absorption", "method": {"name": "r²SCAN+U+rVV10 by independent particles, moved to HSE06's gap, without excitons, local fields, phonons or spin–orbit coupling", "program": "dft", "known_error": "We have no test on magnets, and in our tests on 54 other crystals with direct gaps over 1.2 eV, it missed the refractive index measured below the gap by 3% on average."}, "notes": ["The onsets share the error of HSE06's gap. In our tests on 44 magnetic insulators of 3d metals, HSE06 missed the measured gap, mostly an edge of absorption, by 0.7 eV on average, and was usually too wide.", "The remaining notes are on the crystal's structure and ground state.", "In our tests on five chlorides and bromides, the gap in r²SCAN with a U was up to 1.5 eV too narrow.", "r²SCAN+U+rVV10 can choose the wrong magnetic order, or give one to a crystal that really has none."], "caution": "Some of these results are doubtful; see the notes after them.", "structure": {"cell": {"a": 16.523, "b": 3.974, "c": 7.796, "beta": 94.29}, "sites": [["Cr", "2a", 0, 0, 0], ["Ge", "4i", 0.3352, 0, 0.7067], ["Br", "4i", 0.1525, 0, 0.0117], ["Br", "4i", 0.1498, 0, 0.5231], ["Br", "4i", 0.4921, 0, 0.7562]], "relaxed_in": "r²SCAN+U+rVV10 (U = 1 eV on Cr)", "starting_structure": "a calculated one from the Alexandria database"}, "values": {"refractive_index_at_long_wavelengths": 2.15, "electronic_permittivity": 4.64, "refractive_index_at_589_nm": 2.23, "refractive_index_at_589_nm_by_polarisation": {"at 29° from a": 2.14, "at 33° from c": 2.28, "along b": 2.28}, "birefringence_at_long_wavelengths": 0.119, "birefringence_at_589_nm": 0.141, "abbe_number": null, "onset_of_direct_absorption_at_1_per_μm_eV": 3.6, "onset_above_band_gap_eV": 1.1, "onset_of_direct_absorption_at_10_per_μm_eV": 4.74, "direct_absorption_at_589_nm_per_μm": 0, "efficiency_of_an_ideal_solar_cell_0.5_μm_thick_by_direct_absorption_percent": 1.4}, "ground_state": {"method": "r²SCAN+U+rVV10", "program": "dft", "energy_above_hull_meV_per_atom": 46, "magnetic_order": "ferromagnetic", "kind_of_order_is_decided_in_this_method": false}, "notes_on_the_results": {"notes": ["Every transition is moved up by 1.39 eV, which makes the least direct gap 2.51 eV, as in HSE06. That is also its band gap, to within 0.02 eV.", "The transition across r²SCAN+U+rVV10's least direct gap, at Γ, is forbidden or nearly so: its Kane energy 2|p|²/m is under 0.01 eV. The first transition at that point whose mean Kane energy is 1 eV or more lies 2.72 eV higher.", "Direct absorption that is under 1 per μm, but can still matter in a thick piece, begins at the least direct gap of 2.51 eV.", "Some polarisation reaches 1 per μm at 3.54 eV, and at 3.73 eV all of them do, a spread of 0.19 eV. The first polarisation lies along a and the last at 34° from c, 50° apart.", "Up to 10 eV, the mean ε₂, smoothed by 0.1 eV, has peaks of 0.56 at 3.9 eV and 8.8 at 6.9 eV.", "The mean index rises by 0.0637 from 656 to 486 nm, for an Abbe number of 19.4, which doesn't count, since the crystal absorbs at or near those wavelengths.", "Sunlight (AM1.5G) offers 6.1 mA/cm² above the band gap of 2.50 eV, of which a film 500 nm thick on a mirror, with no reflection at its front, absorbs 0.7. With only the radiative loss of a perfect absorber with that gap, a film's efficiency would be 1.4%. That is as uncertain as the absorption near the edge.", "The shift exceeds the gap that it corrects, so the strength of the absorption near the edge is uncertain. Where that absorption is strong, the index is uncertain too, even at long wavelengths. In a magnet one shift for all transitions is crude, and those within an ion's own shell, which colour many such crystals, are missing. Local fields would lower the index and the absorption most for light polarised perpendicular to its chains.", "The remaining notes are on the crystal's structure and ground state.", "The crystal's relaxation moved far from the starting structure.", "The magnetic order is undecided, since the lowest states are too close to rank with confidence."]}, "run_times": {"this_property": ["HSE06 single point with band energies (9 atoms, 36 k-points, bands at 6 k-points, spin-polarised): 46 s on 16 vCPUs (Intel Xeon).", "r²SCAN+U+rVV10 single point with independent-particle optics (9 atoms, 160 k-points, 80-point k-mesh for the optics, 95 bands, k·p interpolation between the k-points, spin-polarised): 49 s on 16 vCPUs (Intel Xeon).", "r²SCAN+U+rVV10 single point with independent-particle optics (9 atoms, 160 k-points, 1 k-point for the optics, 20 empty bands, spin-polarised): 27 s on 16 vCPUs (Intel Xeon).", "Together these used 33 vCPU-minutes."]}}